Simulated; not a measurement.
{"material": "amorphous SiO₂/largely crystalline HfO₂ with an oxide layer of Tm", "family": "dipole layers between amorphous silica and largely crystalline hafnia", "design": {"dopant": "Tm", "codopant": null, "share": 50}, "added_cations_1e14_per_cm2": {"Tm": 7.26}, "method": "Learned potentials made this structure. NEP89 quenched the two films, and PET-MAD relaxed them, and then, with every mass set to 25 u, melted the middle of the stack at 5000 K, held it at 3200 K for 4.5 ps, cooled it to 1400 K in 9 ps and then to 100 K, and relaxed it. r²SCAN in our DFT code at 500 eV (PAW, Γ point, dipole correction) then relaxed it for up to 12 steps, towards 0.12 eV/Å. Atoms tagged 0 stayed where the potentials put them, and those tagged 2 moved as one body. The undoped stacks' and crystalline oxides' values were calculated beforehand in our DFT code, with the same PAW files. A threshold shift is the vacuum step of a blank, which is the same stack with a layer of HfO₂, less this stack's. The learned potential is poor for open 4f shells, so it melted Lu in place of Tm, and only the DFT relaxation tells the two apart. There Tm is trivalent, with its 4f electrons held in the core, so their levels are left out of the gap.", "check_against_measurements": "This method missed its check: for six elements, differences between mean shifts were 0.32 V off, where 0.25 was allowed and predicting no change gives 0.44. That supports a large change's direction, and not its size. The other quantities are unchecked. No measured shift was compared for Tm.", "limits": "There is no silicon channel, gate metal or fixed charge, and the layer was put at the interface by hand. The potentials have no explicit long-range electrostatics. PET-MAD's energies favour large dipoles more than r²SCAN's do, so it probably exaggerates differences between layers. The slab's free faces can set its gap. The melt's height is fixed by an assumed volume for each oxide, which the added thickness mostly repeats.", "note": "This is one small glass. Its step scatters from glass to glass by 0.6 to 1.2 V, depending on the layer, so only the mean of many is a prediction. A state's shares are as our DFT code divides it among the atoms, and another division would give other shares.", "caution": "Some of these results are doubtful; see the notes after them.", "zero_of_the_shifts": "The blank only adds HfO₂ to HfO₂, which should shift nothing, yet its vacuum step lies 0.26 ± 0.05 V from that of the stack with no layer, for an unknown cause. So the zero of these shifts is unsure by about that much, and those from the blank were mostly more negative than the measured ones.", "threshold_shift_of_all_cells_V": {"mean": -0.266, "standard_error": 0.083, "cells": 126, "mean_from_the_stack_with_no_layer": -0.01}, "r2SCAN": {"vacuum_step_hafnia_less_silica_eV": -0.713, "slab_gap_eV": 4.128, "highest_filled_state_shares": {"O": 0.95, "Si": 0.0, "Hf": 0.04, "Tm": 0.01}, "lowest_empty_state_shares": {"O": 0.41, "Si": 0.0, "Hf": 0.59, "Tm": 0.0}, "threshold_shift_V": -0.67, "largest_force_left_eV_per_angstrom": 0.087, "dopants": {"Tm": {"effective_coordination_number": 5.09, "oxygen_bond_angstrom": 2.204, "share_of_its_oxygens_on_Si": 0.5, "share_of_its_oxygens_on_Hf": 0.47}}, "Si_O_Si_bridges": 41, "oxygens_on_one_Si": 14, "O_O_bonds": 0}, "structure_from_the_learned_potentials": {"cell_angstrom": [10.5, 10.5, 29.0], "elements": "O O O O O O O O Si O Si O O O Si O Si O O Si O Si O O Si Si Si O O O Si O O O Si O Si O O O Si O O O O O O O O Si Si Si Si O Si O O O O Si O O Si O Si O Si O O O Si Si Hf O O Hf Hf O O O O Hf O O O O O Hf O Hf O O O O Hf O O Hf O Hf O Hf O O O O O O Hf O O O O Hf Hf Hf O Hf O O Hf O O O Hf O Hf O O O Hf Hf O O Hf O Hf O O O Hf O Hf O O O Tm O O O O O Tm Tm Tm O O O O Tm Tm Tm O Tm", "tags": "00101010110110110010100000011110010101010110100010100010111100111010101121212222121221211112112121121212221122221211212211212212212211211112121111111111111111111111", "positions_angstrom": [[5.346, 7.885, 5.445], [6.791, 5.822, 5.846], [6.591, 8.835, 9.535], [0.037, 2.566, 6.661], [6.893, 5.046, 14.893], [3.437, 4.273, 8.08], [4.825, 6.569, 15.951], [1.665, 0.792, 5.693], [4.357, 6.998, 11.363], [6.3, 0.931, 10.167], [1.586, 2.216, 6.455], [7.109, 4.827, 9.627], [4.571, 0.877, 12.008], [2.336, 8.826, 7.191], [7.254, 10.373, 9.378], [1.644, 3.24, 9.905], [7.77, 0.373, 6.294], [4.191, 5.452, 5.821], [7.234, 7.908, 16.235], [1.474, 7.513, 7.668], [1.803, 1.933, 12.167], [8.383, 5.905, 6.115], [7.542, 0.557, 7.889], [5.347, 9.317, 7.641], [9.937, 8.491, 5.905], [5.214, 8.133, 8.756], [2.143, 9.734, 5.83], [0.237, 4.121, 12.048], [4.339, 5.327, 13.871], [4.239, 7.9, 9.982], [9.299, 0.518, 11.628], [5.153, 6.782, 7.841], [8.458, 3.424, 7.98], [4.499, 8.144, 12.539], [2.932, 2.97, 8.895], [4.149, 2.397, 9.793], [5.375, 6.476, 6.244], [7.142, 8.234, 13.562], [8.534, 5.994, 7.74], [1.738, 8.624, 11.567], [9.028, 3.075, 6.482], [8.845, 9.67, 14.89], [9.76, 4.99, 9.83], [8.937, 9.77, 5.995], [0.093, 6.678, 11.585], [9.098, 7.178, 5.368], [3.725, 9.862, 5.389], [1.899, 6.135, 6.888], [8.579, 10.286, 10.337], [8.52, 4.809, 8.851], [5.325, 5.171, 15.128], [2.922, 4.879, 6.649], [5.168, 9.394, 6.013], [10.449, 7.977, 7.359], [8.042, 0.56, 14.504], [0.84, 8.941, 5.126], [5.586, 5.946, 11.358], [9.918, 1.912, 11.033], [8.02, 0.596, 12.773], [0.817, 2.787, 11.273], [6.382, 10.398, 5.58], [2.355, 1.893, 7.841], [1.564, 7.193, 10.885], [6.033, 3.275, 11.475], [6.7, 4.762, 11.188], [8.192, 1.866, 5.786], [5.232, 1.923, 10.909], [2.261, 3.598, 5.857], [1.525, 7.217, 9.264], [8.988, 4.465, 5.63], [9.752, 5.235, 11.437], [8.063, 8.137, 14.885], [4.002, 2.46, 23.449], [6.415, 0.288, 14.788], [2.713, 4.213, 23.819], [2.251, 9.895, 16.172], [1.337, 4.211, 22.349], [0.215, 9.462, 22.052], [7.994, 5.955, 21.858], [7.989, 9.456, 21.858], [2.218, 9.441, 14.2], [3.999, 9.46, 23.45], [8.522, 1.911, 15.143], [5.468, 5.96, 22.051], [5.153, 7.71, 23.87], [6.689, 4.183, 20.199], [2.741, 9.46, 21.866], [3.074, 3.133, 16.627], [4.123, 4.098, 20.115], [2.768, 5.742, 19.617], [7.05, 2.957, 17.914], [7.959, 7.708, 23.81], [7.27, 0.77, 20.151], [1.52, 4.147, 16.123], [1.336, 7.712, 22.351], [9.645, 2.16, 18.598], [2.708, 0.71, 23.821], [3.245, 9.246, 19.852], [1.642, 7.733, 20.198], [4.005, 5.96, 23.447], [9.091, 7.386, 18.983], [6.588, 4.211, 22.344], [4.189, 0.451, 19.862], [10.399, 7.712, 23.874], [5.155, 4.21, 23.871], [2.711, 7.713, 23.822], [3.404, 1.16, 15.989], [1.521, 4.265, 20.209], [9.247, 9.46, 23.442], [2.744, 5.964, 21.865], [0.217, 2.462, 22.053], [5.463, 9.462, 22.054], [4.252, 9.169, 16.59], [9.249, 2.461, 23.442], [5.366, 4.14, 18.48], [0.541, 0.781, 18.467], [5.151, 0.711, 23.874], [3.203, 2.21, 19.845], [7.958, 0.712, 23.807], [10.398, 0.711, 23.871], [0.457, 8.003, 18.492], [4.496, 2.299, 18.134], [7.96, 4.213, 23.82], [1.986, 9.597, 18.328], [6.58, 0.712, 22.342], [7.991, 2.469, 21.859], [7.843, 9.406, 19.608], [0.22, 5.963, 22.058], [10.402, 4.209, 23.873], [1.574, 0.816, 20.266], [1.334, 0.711, 22.349], [9.249, 5.959, 23.445], [1.913, 2.436, 18.246], [4.127, 7.59, 19.11], [6.583, 7.712, 22.341], [6.841, 7.751, 20.265], [5.621, 7.743, 17.438], [1.144, 6.103, 18.234], [6.423, 5.931, 18.217], [2.743, 2.458, 21.867], [7.872, 5.986, 19.706], [5.465, 2.462, 22.053], [8.042, 2.651, 19.68], [9.751, 9.785, 18.943], [2.87, 6.303, 11.386], [9.373, 7.185, 14.663], [0.468, 6.035, 15.843], [9.467, 4.816, 16.785], [0.922, 8.143, 16.521], [9.16, 4.442, 19.692], [1.548, 6.733, 14.158], [10.45, 10.21, 12.388], [0.308, 8.34, 13.506], [0.292, 4.073, 18.316], [6.058, 9.795, 12.814], [3.506, 4.889, 17.903], [4.986, 3.863, 16.106], [6.457, 9.558, 18.143], [0.75, 0.575, 16.534], [5.334, 0.541, 16.849], [2.425, 0.018, 12.349], [3.525, 7.199, 14.295], [8.173, 5.115, 11.927], [7.942, 3.697, 16.059]]}, "structure_after_r2SCAN": {"cell_angstrom": [10.5, 10.5, 29.0], "elements": "O O O O O O O O Si O Si O O O Si O Si O O Si O Si O O Si Si Si O O O Si O O O Si O Si O O O Si O O O O O O O O Si Si Si Si O Si O O O O Si O O Si O Si O Si O O O Si Si Hf O O Hf Hf O O O O Hf O O O O O Hf O Hf O O O O Hf O O Hf O Hf O Hf O O O O O O Hf O O O O Hf Hf Hf O Hf O O Hf O O O Hf O Hf O O O Hf Hf O O Hf O Hf O O O Hf O Hf O O O Tm O O O O O Tm Tm Tm O O O O Tm Tm Tm O Tm", "tags": "00101010110110110010100000011110010101010110100010100010111100111010101121212222121221211112112121121212221122221211212211212212212211211112121111111111111111111111", "positions_angstrom": [[5.346, 7.885, 5.445], [6.791, 5.822, 5.846], [6.59, 8.856, 9.552], [0.037, 2.566, 6.661], [6.905, 5.181, 14.494], [3.437, 4.273, 8.08], [4.926, 6.646, 15.761], [1.665, 0.792, 5.693], [4.344, 6.997, 11.361], [6.349, 0.9, 10.231], [1.586, 2.216, 6.455], [7.105, 4.828, 9.603], [4.564, 0.946, 11.954], [2.336, 8.826, 7.191], [7.286, 10.373, 9.362], [1.683, 3.301, 9.901], [7.77, 0.373, 6.294], [4.191, 5.452, 5.821], [7.269, 7.992, 15.934], [1.474, 7.513, 7.668], [1.829, 2.03, 12.17], [8.383, 5.905, 6.115], [7.542, 0.557, 7.889], [5.347, 9.317, 7.641], [9.937, 8.491, 5.905], [5.214, 8.133, 8.756], [2.143, 9.734, 5.83], [0.235, 4.173, 12.049], [4.312, 5.599, 13.627], [4.228, 7.909, 9.96], [9.384, 0.597, 11.48], [5.153, 6.782, 7.841], [8.458, 3.424, 7.98], [4.522, 8.234, 12.438], [2.932, 2.97, 8.895], [4.187, 2.367, 9.722], [5.375, 6.476, 6.244], [7.256, 8.297, 13.233], [8.534, 5.994, 7.74], [1.752, 8.645, 11.467], [9.028, 3.075, 6.482], [8.916, 9.7, 14.624], [9.774, 4.972, 9.808], [8.937, 9.77, 5.995], [0.087, 6.712, 11.512], [9.098, 7.178, 5.368], [3.725, 9.862, 5.389], [1.899, 6.135, 6.888], [8.669, 10.307, 10.221], [8.52, 4.809, 8.851], [5.354, 5.322, 14.813], [2.922, 4.879, 6.649], [5.168, 9.394, 6.013], [10.449, 7.977, 7.359], [8.085, 0.591, 14.285], [0.84, 8.941, 5.126], [5.614, 6.002, 11.279], [9.973, 2.0, 10.896], [8.111, 0.69, 12.582], [0.847, 2.867, 11.262], [6.382, 10.398, 5.58], [2.355, 1.893, 7.841], [1.571, 7.192, 10.854], [6.035, 3.312, 11.444], [6.708, 4.806, 11.168], [8.192, 1.866, 5.786], [5.256, 1.966, 10.875], [2.261, 3.598, 5.857], [1.528, 7.196, 9.237], [8.988, 4.465, 5.63], [9.757, 5.277, 11.406], [8.109, 8.169, 14.594], [4.102, 2.598, 23.131], [6.467, 0.293, 14.518], [2.813, 4.351, 23.501], [2.319, 10.091, 15.932], [1.436, 4.35, 22.032], [0.314, 9.6, 21.735], [8.094, 6.093, 21.541], [8.089, 9.595, 21.54], [2.293, 9.559, 14.003], [4.099, 9.598, 23.132], [8.521, 1.933, 14.975], [5.567, 6.099, 21.734], [5.253, 7.848, 23.552], [6.755, 4.319, 19.888], [2.84, 9.598, 21.549], [3.138, 3.267, 16.318], [4.196, 4.249, 19.802], [2.83, 5.882, 19.294], [7.095, 3.067, 17.608], [8.058, 7.847, 23.493], [7.333, 0.899, 19.848], [1.546, 4.229, 15.856], [1.436, 7.851, 22.033], [9.714, 2.271, 18.349], [2.808, 0.848, 23.503], [3.309, 9.385, 19.542], [1.71, 7.868, 19.878], [4.104, 6.098, 23.129], [9.157, 7.518, 18.65], [6.688, 4.35, 22.026], [4.275, 0.569, 19.47], [10.499, 7.851, 23.556], [5.255, 4.349, 23.554], [2.81, 7.851, 23.505], [3.496, 1.28, 15.723], [1.597, 4.404, 19.892], [9.347, 9.598, 23.124], [2.844, 6.102, 21.548], [0.317, 2.601, 21.735], [5.563, 9.601, 21.736], [4.305, 9.245, 16.277], [9.349, 2.6, 23.125], [5.435, 4.287, 18.18], [0.604, 0.909, 18.187], [5.25, 0.85, 23.556], [3.288, 2.348, 19.523], [8.057, 0.851, 23.489], [10.497, 0.849, 23.553], [0.518, 8.135, 18.174], [4.564, 2.457, 17.823], [8.06, 4.352, 23.502], [2.045, 9.725, 18.019], [6.68, 0.85, 22.024], [8.091, 2.607, 21.541], [7.924, 9.542, 19.304], [0.32, 6.101, 21.74], [10.502, 4.348, 23.555], [1.69, 0.93, 19.954], [1.434, 0.85, 22.031], [9.349, 6.097, 23.127], [1.987, 2.559, 17.949], [4.193, 7.717, 18.824], [6.683, 7.85, 22.023], [6.919, 7.888, 19.938], [5.704, 7.86, 17.186], [1.202, 6.235, 17.895], [6.519, 6.049, 17.916], [2.842, 2.596, 21.549], [7.961, 6.116, 19.393], [5.564, 2.601, 21.736], [8.093, 2.783, 19.368], [9.83, 9.912, 18.66], [2.868, 6.296, 11.323], [9.404, 7.201, 14.416], [0.511, 6.121, 15.59], [9.478, 4.9, 16.504], [0.934, 8.314, 16.197], [9.22, 4.564, 19.389], [1.63, 6.877, 13.959], [10.565, 10.324, 12.214], [0.352, 8.48, 13.417], [0.351, 4.172, 18.017], [6.133, 9.834, 12.488], [3.557, 5.01, 17.587], [5.051, 3.981, 15.76], [6.553, 9.693, 17.827], [0.799, 0.748, 16.25], [5.426, 0.67, 16.583], [2.449, 0.083, 12.157], [3.558, 7.494, 14.278], [8.184, 5.145, 11.88], [7.933, 3.818, 15.723]]}, "notes_on_the_results": {"known_limit": "Where our DFT code holds a lanthanide's 4f shell in the core, it uses pslibrary's PAW files with an added f projector. That projector was set by agreement with VASP, so a repeat in VASP isn't wholly independent. "}, "run_times": ["melt and quench of 2 cells with the learned potential PET-MAD, 64 runs (164 atoms): 2,026 to 4,630 s each on 4 vCPUs (AMD EPYC, Intel Xeon).", "r²SCAN relaxation in our DFT code, 127 runs (164 atoms): 117 to 1,345 s each on 16 vCPUs (AMD EPYC, Intel Xeon).", "HSE06 single point in our DFT code, 4 runs (164 atoms): 503 to 930 s each on 16 vCPUs (AMD EPYC, Intel Xeon)."]}